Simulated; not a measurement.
{"material": "amorphous SiO₂/largely crystalline HfO₂ with an oxide layer of 75% Zr and 25% Nb", "family": "dipole layers between amorphous silica and largely crystalline hafnia", "design": {"dopant": "Nb", "codopant": "Zr", "share": 75}, "added_cations_1e14_per_cm2": {"Nb": 1.81, "Zr": 5.44}, "method": "Learned potentials made this structure. NEP89 quenched the two films, and PET-MAD relaxed them, and then, with every mass set to 25 u, melted the middle of the stack at 5000 K, held it at 3200 K for 4.5 ps, cooled it to 1400 K in 9 ps and then to 100 K, and relaxed it. r²SCAN at 500 eV (PAW, Γ point, dipole correction) then relaxed it for up to 12 steps, towards 0.12 eV/Å. Atoms tagged 0 stayed where the potentials put them, and those tagged 2 moved as one body. The undoped stacks' and crystalline oxides' values were calculated beforehand in the DFT code, with the same PAW files. A threshold shift is the vacuum step of a blank, which is the same stack with a layer of HfO₂, less this stack's.", "check_against_measurements": "This method missed its check: for six elements, differences between mean shifts were 0.32 V off, where 0.25 was allowed and predicting no change gives 0.44. That supports a large change's direction, and not its size. The other quantities are unchecked. No measured shift was compared for Nb. No measured shift was compared for Zr.", "limits": "There is no silicon channel, gate metal or fixed charge, and the layer was put at the interface by hand. The potentials have no explicit long-range electrostatics. PET-MAD's energies favour large dipoles more than r²SCAN's do, so it probably exaggerates differences between layers. The slab's free faces can set its gap. The melt's height is fixed by an assumed volume for each oxide, which the added thickness mostly repeats.", "note": "This is one small glass. Its step scatters from glass to glass by 0.6 to 1.2 V, depending on the layer, so only the mean of many is a prediction. A state's shares are as the DFT code divides it among the atoms, and another division would give other shares.", "zero_of_the_shifts": "The blank only adds HfO₂ to HfO₂, which should shift nothing, yet its vacuum step lies 0.26 ± 0.05 V from that of the stack with no layer, for an unknown cause. So the zero of these shifts is unsure by about that much, and those from the blank were mostly more negative than the measured ones. This layer's mean shift is negative from the blank and positive from the stack with no layer, so the calculation doesn't show which way it moves a threshold.", "threshold_shift_of_all_cells_V": {"mean": -0.087, "standard_error": 0.065, "cells": 128, "mean_from_the_stack_with_no_layer": 0.178}, "r2SCAN": {"vacuum_step_hafnia_less_silica_eV": -1.129, "slab_gap_eV": 3.309, "highest_filled_state_shares": {"O": 0.95, "Si": 0.0, "Hf": 0.05, "Zr": 0.0, "Nb": 0.0}, "lowest_empty_state_shares": {"O": 0.32, "Si": 0.01, "Hf": 0.04, "Zr": 0.03, "Nb": 0.6}, "threshold_shift_V": 0.113, "largest_force_left_eV_per_angstrom": 0.104, "dopants": {"Nb": {"effective_coordination_number": 5.17, "oxygen_bond_angstrom": 1.966, "share_of_its_oxygens_on_Si": 0.17, "share_of_its_oxygens_on_Hf": 0.75}, "Zr": {"effective_coordination_number": 4.64, "oxygen_bond_angstrom": 2.044, "share_of_its_oxygens_on_Si": 0.46, "share_of_its_oxygens_on_Hf": 0.38}}, "Si_O_Si_bridges": 42, "oxygens_on_one_Si": 12, "O_O_bonds": 0}, "structure_from_the_learned_potentials": {"cell_angstrom": [10.5, 10.5, 29.0], "elements": "O Si O O O Si Si Si Si O O Si O O O O Si O O O O O O Si O Si O O O O O Si O O O O Si O O Si O O Si O Si Si O O O Si Si Si Si O Si Si O Si O O O Si Si O O O O O O O O O O Hf O O O Hf Hf Hf O O O Hf O O O O Hf Hf Hf Hf O Hf Hf O O O O O Hf Hf O O O Hf Hf Hf O O O O O O O Hf O O O O O O O Hf O O Hf Hf Hf O O Hf O O O O Hf O O O O O O Hf O Zr Zr O O O O Nb O O O O Zr O Zr O O O O O Zr Nb O Zr O", "tags": "1001110111111100000110001101011101111010101110000101000111010000011100012222111221212111111121221122212122212222111211122112121221112211221122121111111111111111111111111", "positions_angstrom": [[4.958, 8.968, 12.241], [4.524, 10.298, 5.701], [1.972, 4.996, 6.247], [3.093, 10.444, 9.602], [2.241, 3.946, 10.827], [1.894, 2.612, 11.679], [3.104, 3.962, 6.818], [10.024, 6.563, 13.66], [5.783, 9.701, 11.025], [0.719, 8.023, 10.414], [9.164, 5.836, 12.499], [0.563, 8.827, 11.806], [1.36, 2.755, 13.203], [7.05, 2.447, 9.8], [4.598, 0.019, 7.339], [3.506, 0.895, 5.038], [0.924, 6.164, 6.713], [7.426, 4.479, 6.095], [9.435, 8.549, 8.411], [1.185, 1.473, 10.712], [7.322, 9.851, 11.46], [1.912, 10.171, 6.643], [0.801, 6.593, 8.282], [9.848, 1.529, 6.046], [8.724, 1.035, 15.26], [5.71, 2.243, 10.721], [3.828, 8.836, 5.477], [4.044, 4.414, 17.97], [4.62, 3.964, 6.15], [0.929, 5.824, 14.206], [4.171, 5.729, 10.631], [10.282, 7.432, 9.238], [3.237, 8.404, 7.996], [7.517, 4.719, 10.704], [5.97, 2.615, 12.242], [6.183, 7.491, 14.097], [2.417, 0.391, 10.984], [7.57, 10.186, 7.295], [5.317, 0.703, 10.686], [2.565, 8.672, 6.522], [9.851, 9.835, 11.784], [9.697, 3.078, 6.452], [5.779, 3.456, 13.597], [6.926, 7.038, 11.494], [8.187, 6.111, 11.188], [2.15, 1.126, 5.921], [9.974, 0.565, 7.359], [9.91, 5.659, 6.329], [6.497, 2.114, 6.682], [3.572, 4.409, 9.91], [7.138, 0.727, 6.111], [8.664, 0.261, 11.237], [8.919, 4.444, 6.8], [8.658, 4.427, 8.419], [4.135, 9.626, 8.624], [7.366, 3.96, 9.294], [5.326, 9.012, 9.582], [2.451, 6.374, 14.562], [6.092, 4.233, 8.297], [1.959, 9.646, 11.917], [2.488, 2.455, 6.817], [8.942, 10.105, 8.177], [6.124, 3.7, 6.753], [1.508, 7.546, 6.039], [8.492, 1.073, 5.266], [8.753, 1.594, 12.153], [8.813, 0.329, 9.617], [9.146, 6.59, 9.996], [3.309, 4.565, 8.283], [6.03, 0.002, 5.165], [0.724, 1.404, 5.189], [3.169, 1.517, 11.996], [3.551, 2.72, 22.144], [5.301, 3.837, 22.425], [0.054, 5.247, 21.943], [5.294, 5.208, 23.894], [3.231, 5.014, 15.116], [7.084, 0.181, 19.774], [7.212, 5.772, 19.866], [7.054, 1.254, 23.535], [7.052, 10.497, 21.953], [3.552, 6.823, 18.283], [1.8, 10.458, 23.907], [5.345, 2.876, 18.71], [7.048, 7.971, 22.136], [6.989, 1.838, 17.895], [1.749, 6.603, 20.023], [2.029, 2.225, 16.35], [1.859, 8.139, 18.679], [3.538, 0.26, 19.842], [0.1, 5.434, 19.617], [7.032, 7.044, 15.759], [3.539, 5.248, 21.943], [8.577, 2.966, 18.665], [8.804, 3.836, 22.428], [8.798, 5.21, 23.895], [1.937, 9.288, 20.35], [1.707, 1.261, 19.734], [8.806, 10.458, 23.905], [5.301, 10.458, 23.908], [5.298, 9.088, 22.435], [3.522, 5.402, 19.868], [3.548, 10.496, 21.951], [5.081, 7.74, 16.425], [0.053, 2.721, 22.146], [3.544, 6.499, 23.529], [1.802, 3.838, 22.432], [10.331, 0.372, 19.744], [0.053, 10.498, 21.947], [0.047, 7.972, 22.139], [5.305, 2.401, 23.954], [1.794, 7.651, 23.958], [8.737, 9.303, 20.299], [6.261, 9.806, 18.081], [5.404, 1.348, 20.04], [3.552, 1.251, 23.535], [3.602, 1.85, 18.382], [0.142, 6.947, 17.943], [3.252, 10.472, 14.546], [1.804, 2.4, 23.962], [5.299, 7.648, 23.957], [0.321, 9.406, 18.383], [8.64, 1.546, 20.163], [7.046, 6.501, 23.524], [8.929, 4.173, 20.296], [7.044, 5.247, 21.939], [5.227, 8.167, 18.603], [8.799, 9.089, 22.431], [0.053, 1.25, 23.535], [5.376, 4.965, 13.187], [5.889, 5.378, 16.168], [9.03, 8.282, 18.405], [7.055, 2.722, 22.141], [8.794, 7.651, 23.955], [3.492, 9.385, 18.349], [9.021, 6.735, 19.908], [1.797, 9.089, 22.432], [3.547, 7.972, 22.144], [7.122, 7.166, 18.243], [3.379, 7.172, 13.514], [1.798, 5.209, 23.905], [8.802, 2.401, 23.961], [5.331, 6.573, 20.009], [0.047, 6.503, 23.528], [4.518, 3.106, 10.079], [5.095, 6.624, 12.209], [7.506, 0.06, 16.506], [9.341, 4.71, 17.864], [8.676, 10.434, 18.238], [5.001, 3.979, 20.347], [1.871, 4.012, 20.129], [1.813, 2.67, 18.168], [6.911, 4.237, 18.645], [10.448, 2.121, 18.317], [6.036, 10.161, 15.174], [4.607, 2.724, 14.467], [8.928, 2.461, 14.007], [8.21, 8.601, 16.446], [10.488, 5.177, 16.329], [2.436, 7.115, 16.005], [9.137, 6.492, 15.046], [0.228, 7.904, 13.1], [9.985, 3.689, 15.247], [1.35, 4.518, 17.742], [4.674, 9.053, 14.42], [4.143, 5.821, 16.606], [7.232, 3.391, 14.309], [2.851, 1.875, 14.496], [5.312, 9.309, 20.33]]}, "structure_after_r2SCAN": {"cell_angstrom": [10.5, 10.5, 29.0], "elements": "O Si O O O Si Si Si Si O O Si O O O O Si O O O O O O Si O Si O O O O O Si O O O O Si O O Si O O Si O Si Si O O O Si Si Si Si O Si Si O Si O O O Si Si O O O O O O O O O O Hf O O O Hf Hf Hf O O O Hf O O O O Hf Hf Hf Hf O Hf Hf O O O O O Hf Hf O O O Hf Hf Hf O O O O O O O Hf O O O O O O O Hf O O Hf Hf Hf O O Hf O O O O Hf O O O O O O Hf O Zr Zr O O O O Nb O O O O Zr O Zr O O O O O Zr Nb O Zr O", "tags": "1001110111111100000110001101011101111010101110000101000111010000011100012222111221212111111121221122212122212222111211122112121221112211221122121111111111111111111111111", "positions_angstrom": [[4.926, 9.016, 12.129], [4.524, 10.298, 5.701], [1.972, 4.996, 6.247], [3.067, 10.434, 9.566], [2.18, 3.996, 10.754], [1.778, 2.652, 11.55], [3.104, 3.962, 6.818], [9.975, 6.63, 13.471], [5.779, 9.764, 10.957], [0.652, 8.029, 10.433], [9.075, 5.946, 12.341], [0.511, 8.919, 11.769], [1.184, 2.748, 13.05], [7.04, 2.438, 9.771], [4.598, 0.019, 7.339], [3.506, 0.895, 5.038], [0.924, 6.164, 6.713], [7.426, 4.479, 6.095], [9.435, 8.549, 8.411], [1.16, 1.501, 10.548], [7.286, 10.012, 11.455], [1.912, 10.171, 6.643], [0.801, 6.593, 8.282], [9.848, 1.529, 6.046], [8.894, 1.068, 14.967], [5.7, 2.259, 10.695], [3.828, 8.836, 5.477], [4.003, 4.362, 17.564], [4.62, 3.964, 6.15], [0.886, 5.815, 13.817], [4.099, 5.81, 10.562], [10.277, 7.431, 9.215], [3.237, 8.404, 7.996], [7.446, 4.744, 10.666], [6.019, 2.511, 12.227], [6.209, 7.499, 13.847], [2.38, 0.438, 10.91], [7.57, 10.186, 7.295], [5.237, 0.739, 10.588], [2.565, 8.672, 6.522], [9.815, 9.936, 11.745], [9.697, 3.078, 6.452], [5.841, 3.464, 13.513], [6.884, 7.156, 11.239], [8.113, 6.168, 11.03], [2.15, 1.126, 5.921], [9.974, 0.565, 7.359], [9.91, 5.659, 6.329], [6.497, 2.114, 6.682], [3.544, 4.454, 9.896], [7.138, 0.727, 6.111], [8.647, 0.372, 11.176], [8.919, 4.444, 6.8], [8.658, 4.427, 8.419], [4.135, 9.626, 8.624], [7.362, 3.949, 9.274], [5.36, 9.034, 9.532], [2.37, 6.385, 14.258], [6.092, 4.233, 8.297], [1.909, 9.725, 11.871], [2.488, 2.455, 6.817], [8.942, 10.105, 8.177], [6.124, 3.7, 6.753], [1.508, 7.546, 6.039], [8.492, 1.073, 5.266], [8.811, 1.765, 11.954], [8.791, 0.363, 9.573], [9.121, 6.54, 9.855], [3.309, 4.565, 8.283], [6.03, 0.002, 5.165], [0.724, 1.404, 5.189], [3.085, 1.593, 11.926], [3.557, 2.689, 21.714], [5.307, 3.806, 21.996], [0.06, 5.216, 21.514], [5.3, 5.177, 23.465], [3.182, 5.022, 14.74], [7.094, 0.189, 19.371], [7.223, 5.75, 19.446], [7.06, 1.223, 23.105], [7.058, 10.466, 21.523], [3.57, 6.797, 17.891], [1.806, 10.426, 23.477], [5.345, 2.845, 18.285], [7.054, 7.94, 21.706], [6.99, 1.841, 17.431], [1.759, 6.578, 19.609], [2.008, 2.353, 16.069], [1.861, 8.119, 18.252], [3.546, 0.217, 19.425], [0.06, 5.464, 19.263], [7.082, 7.032, 15.491], [3.545, 5.217, 21.514], [8.578, 2.992, 18.216], [8.811, 3.804, 21.998], [8.804, 5.179, 23.466], [2.007, 9.239, 19.922], [1.708, 1.239, 19.379], [8.812, 10.427, 23.475], [5.308, 10.427, 23.478], [5.305, 9.057, 22.006], [3.533, 5.389, 19.464], [3.554, 10.465, 21.522], [5.009, 7.75, 16.047], [0.06, 2.69, 21.716], [3.551, 6.468, 23.099], [1.808, 3.807, 22.002], [10.307, 0.405, 19.334], [0.059, 10.467, 21.518], [0.053, 7.941, 21.709], [5.311, 2.37, 23.525], [1.8, 7.62, 23.529], [8.737, 9.321, 19.877], [6.349, 9.752, 17.693], [5.419, 1.335, 19.611], [3.559, 1.22, 23.105], [3.592, 1.817, 18.01], [0.111, 6.993, 17.582], [3.249, 10.528, 14.43], [1.81, 2.369, 23.532], [5.305, 7.617, 23.527], [0.338, 9.426, 18.012], [8.607, 1.58, 19.735], [7.052, 6.47, 23.094], [8.914, 4.174, 19.88], [7.05, 5.216, 21.51], [5.236, 8.164, 18.2], [8.805, 9.058, 22.002], [0.059, 1.218, 23.106], [5.446, 4.949, 12.984], [5.864, 5.377, 15.848], [9.028, 8.331, 17.994], [7.061, 2.691, 21.712], [8.801, 7.62, 23.526], [3.508, 9.369, 17.896], [8.989, 6.764, 19.517], [1.803, 9.058, 22.002], [3.553, 7.94, 21.715], [7.129, 7.122, 17.771], [3.354, 7.242, 13.323], [1.804, 5.178, 23.476], [8.809, 2.37, 23.532], [5.351, 6.561, 19.587], [0.053, 6.472, 23.099], [4.525, 3.196, 10.147], [5.115, 6.661, 12.086], [7.559, 0.131, 16.11], [9.349, 4.772, 17.519], [8.724, 10.485, 17.835], [5.009, 3.957, 19.914], [1.924, 3.939, 19.76], [1.824, 2.703, 17.925], [6.903, 4.217, 18.23], [10.464, 2.155, 17.967], [6.054, 10.255, 14.832], [4.638, 2.776, 14.391], [9.062, 2.58, 13.812], [8.22, 8.655, 16.056], [10.617, 5.3, 16.07], [2.2, 7.002, 15.753], [9.128, 6.507, 14.86], [0.153, 8.036, 13.081], [10.065, 3.774, 15.058], [1.36, 4.592, 17.513], [4.66, 9.098, 14.254], [4.125, 5.775, 16.243], [7.305, 3.436, 14.212], [2.854, 1.924, 14.295], [5.288, 9.302, 19.905]]}, "run_times": ["melt and quench of 2 cells with the learned potential PET-MAD, 64 runs (169 atoms): 2,537 to 5,374 s each on 4 vCPUs (AMD EPYC, Intel Xeon).", "r²SCAN relaxation, 128 runs (169 atoms): 93 to 1,081 s each on 16 vCPUs (AMD EPYC, Intel Xeon).", "HSE06 single point, 4 runs (169 atoms): 486 to 819 s each on 16 vCPUs (AMD EPYC, Intel Xeon)."]}